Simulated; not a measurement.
{"formula": "KBe2AlF8", "space_group": "R-3m", "property": "Bader charges", "method": {"name": "r²SCAN, with Bader's analysis of the density", "program": "our DFT code", "known_error": "In our tests on over 100 crystals, our DFT code's and VASP's mean charges of an element differed by 0.01 e in the median, and by about 0.3 e at most, in perchlorates, where our DFT code's match a calculation with all the electrons."}, "notes": ["A Bader charge is not an oxidation state: in a salt it's usually smaller, and in an alloy it also counts how the atoms share the space.", "Our own script averages the atoms' charges, and gives any maximum of the density on a bond between two like atoms of a non-metal or metalloid to those atoms.", "The remaining notes are on the crystal's structure and ground state.", "The gap of a halide in r²SCAN is typically 25 to 35% too narrow, by our tests."], "structure": {"cell": {"a": 5.012, "c": 22.678}, "sites": [["K", "3a", 0, 0, 0], ["Be", "6c", 0, 0, 0.2391], ["Al", "3b", 0, 0, 0.5], ["F", "6c", 0, 0, 0.3044], ["F", "18h", 0.1666, 0.8334, 0.4534]], "relaxed_in": "r²SCAN", "starting_structure": "a calculated one from the Alexandria database"}, "values": {"mean_charges_e": {"K": 0.94, "Be": 1.79, "Al": 2.66, "F": -0.9}, "mean_basin_volumes_Å3": {"K": 23.6, "Be": 1.3, "Al": 3.0, "F": 16.2}}, "ground_state": {"method": "r²SCAN", "program": "our DFT code", "energy_above_hull_meV_per_atom": 38, "magnetic_order": "none"}, "notes_on_the_results": {"notes": ["The basins leave out 3% of the cell, where the density is under 0.001 electrons per bohr³."]}, "run_times": {"this_property": ["Our DFT code, r²SCAN single point with Bader charges (12 atoms, 256 k-points): 14 s on 4 vCPUs (Intel Xeon)."]}}